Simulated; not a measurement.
{"formula": "Co5(TeO3)4Br2", "space_group": "C2/c", "property": "Bader charges", "method": {"name": "r²SCAN+U+rVV10 (U = 2.3 eV on Co), with Bader's analysis of the density", "program": "our DFT code", "known_error": "In our tests on over 100 crystals, our DFT code's and VASP's mean charges of an element differed by 0.01 e in the median, and by about 0.3 e at most, in perchlorates, where our DFT code's match a calculation with all the electrons."}, "notes": ["Sites are numbered by element in the order of the structure's list, and are given only where an element's atoms differ by 0.05 e or more.", "A Bader charge is not an oxidation state: in a salt it's usually smaller, and in an alloy it also counts how the atoms share the space.", "Our own script averages the atoms' charges, and gives any maximum of the density on a bond between two like atoms of a non-metal or metalloid to those atoms.", "The values leave out spin–orbit coupling.", "The remaining notes are on the crystal's structure and ground state.", "In our tests on oxides, the gap in r²SCAN with a U missed measured ones by 0.5 eV on average, and was about as often too wide as too narrow.", "r²SCAN+U+rVV10 can choose the wrong magnetic order, or give one to a crystal that really has none."], "caution": "The crystal's structure or ground state is in some doubt; see the notes after the results.", "structure": {"cell": {"a": 20.075, "b": 5.258, "c": 16.299, "beta": 124.04}, "sites": [["Co", "4e", 0, 0.2365, 0.25], ["Co", "8f", 0.0082, 0.2201, 0.618], ["Co", "8f", 0.0872, 0.2196, 0.4721], ["Te", "8f", 0.1249, 0.3118, 0.1395], ["Te", "8f", 0.1451, 0.2889, 0.8767], ["Br", "8f", 0.2407, 0.3168, 0.6019], ["O", "8f", 0.0413, 0.1638, 0.1456], ["O", "8f", 0.0634, 0.4951, 0.3673], ["O", "8f", 0.0698, 0.3919, 0.5686], ["O", "8f", 0.0773, 0.0097, 0.8554], ["O", "8f", 0.0938, 0.1388, 0.021], ["O", "8f", 0.1132, 0.34, 0.7477]], "relaxed_in": "r²SCAN+U+rVV10 (U = 2.3 eV on Co)", "starting_structure": "a calculated one from the Materials Project"}, "values": {"mean_charges_e": {"Co": 1.42, "Te": 2.32, "Br": -0.66, "O": -1.25}, "charges_of_unlike_sites_e": {"Co1": 1.45, "Co2": 1.43, "Co3": 1.39, "Te1": 2.35, "Te2": 2.29}, "mean_basin_volumes_Å3": {"Co": 9.7, "Te": 20.3, "Br": 34.8, "O": 13.1}}, "ground_state": {"method": "r²SCAN+U+rVV10", "program": "our DFT code", "energy_above_hull_meV_per_atom": 0, "magnetic_order": "antiferromagnetic", "kind_of_order_is_decided_in_this_method": false}, "notes_on_the_results": {"notes": ["The remaining notes are on the crystal's structure and ground state.", "The magnetic order is undecided, since the lowest states are too close to rank with confidence.", "The gap depends on the order: in r²SCAN+U+rVV10 and on the same k-points, another state, with a net moment of 3.0 μB per formula unit, has a gap that is 0.08 eV narrower."]}, "run_times": {"this_property": ["Our DFT code, r²SCAN+U+rVV10 single point with Bader charges (46 atoms, 81 k-points, spin-polarised): 6.9 min on 16 vCPUs (AMD EPYC)."]}}